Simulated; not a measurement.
{"formula": "WS2", "space_group": "P6_3/mmc", "property": "band gap's change with temperature", "method": {"name": "the non-adiabatic theory of Allen, Heine and Cardona, with r²SCAN's electrons and harmonic phonons from displaced atoms in a supercell", "program": "VASP 6.6.1, with our DFT code for the Born charges, the electronic permittivity and the expansion's effect on the gap; UPET 0.3.1 for the learned potentials; phonopy 4.13.0 to test the phonons; and our own scripts for the force constants, the longest polar waves, Fröhlich's estimate and the expansion", "known_error": "In our tests on tetrahedral group IV, III–V and II–VI semiconductors, 12 slopes near 300 K were typically 12% off measurement, mostly too gentle, and 15 zero-point shifts 40% off (most against the values in Miglio et al., arXiv:2011.12765), mostly too large in size, but other crystals may err far more: in LiH the method missed nearly all of the gap's measured fall from 0 to 300 K."}, "notes": ["Each shift, and each change of the cell, is from the static crystal, whose atoms are at rest. A band edge's shift is positive upward in energy. The edges' wave vectors are the ground state's, and a real or warm crystal may order its valleys otherwise. Excitons, spin–orbit coupling and the phonons' anharmonicity are left out.", "The thermal expansion is by the quasi-harmonic approximation to first order, in the learned potential PET-OMAD, on a structure that the potential relaxed and DFT didn't. Its strains are put on the cell that is given, and DFT gives their effect on the gap.", "That expansion may be far off, as the learned potential that gives it has no dispersion, which layers, chains and molecules need.", "The phonons were calculated in one supercell, of 54 atoms and with one wave vector for its electrons, and interpolated to a mesh of 24×24×6, with a correction for longer polar waves.", "With W, spin–orbit coupling can change an edge and its shift.", "The vibrations are calculated without rVV10, in the cell that was relaxed with it.", "In our tests on layered HfS₂ and MoSe₂, the gap's fall from 0 to 300 K at a fixed lattice was a fifth and a half of the measured one (PMC9502516 and PMC8978178), and the expansion made both misses larger.", "Fröhlich's binding, αħω, is what the field of the polar phonons alone would give a carrier at its band edge, and is only for comparison. Its mass is the square of the mean of √m over directions and over the edge's bands, a polar phonon's energy from the edge.", "A band edge's k is in the reciprocal vectors of the cell that is given.", "The remaining notes are on the crystal's structure and ground state.", "The gap in r²SCAN+rVV10 is typically 20 to 30% too narrow, by our tests."], "caution": "Some of these results are doubtful; see the notes after them.", "structure": {"cell": {"a": 3.17, "c": 12.492}, "sites": [["W", "2c", "1/3", "2/3", 0.25], ["S", "4f", "1/3", "2/3", 0.6249]], "relaxed_in": "r²SCAN+rVV10", "starting_structure": "a measured one from the Crystallography Open Database"}, "values": {"slope_at_300_K_meV_per_K": null, "zero_point_shift_meV": null, "shift_at_300_K_meV": null, "change_from_0_to_300_K_meV": null, "band_gap_at_300_K_in_r²SCAN+rVV10_eV": null, "by_vibrations_at_a_fixed_lattice": {"slope_at_300_K_meV_per_K": -0.17, "zero_point_shift_meV": -33, "shift_at_300_K_meV": -64}, "valence_edge_at_a_fixed_lattice": {"at": "Γ", "slope_at_300_K_meV_per_K": -0.01, "zero_point_shift_meV": 0, "shift_at_300_K_meV": -2}, "conduction_edge_at_a_fixed_lattice": {"at": "a point near k = (0.17, 0.17, 0)", "slope_at_300_K_meV_per_K": -0.18, "zero_point_shift_meV": -33, "shift_at_300_K_meV": -66}, "frohlich_coupling": {"hole": 0.0027, "electron": 0.0024}, "frohlich_binding_meV": {"hole": 0.1, "electron": 0.1}, "frohlich_mass_m_e": {"hole": 0.67, "electron": 0.55}, "mean_electronic_permittivity": 10.7, "mean_static_permittivity": 10.7, "mean_polar_phonon_meV": 47, "mean_phonon_meV": 35, "rms_displacement_along_one_axis_pm": {"S": {"0 K": 4.3, "300 K": 7.1}, "W": {"0 K": 2.7, "300 K": 6.0}}}, "measured": ["The measured band gap is 1.4 eV, at room temperature, from an ionic-liquid-gated transistor's threshold voltages, on thin flakes, taken here to be of the form with space group P6_3/mmc (Braga et al., arXiv:1302.1360, 2013).", "A measured gap includes the effects of vibrations and of spin–orbit coupling, which usually narrow it, and an optical one is lower again by the exciton's binding. Where the gap is indirect, a value that isn't said to be direct or indirect may be the lowest direct gap.", "Measured on WS2 (3R, R3m): electronic permittivity 19 (in the basal plane, 298 K, derived from reflectance at 0.83 um).", "Measured on WS2 (3R, R3m): electronic permittivity 6.8 (along c, 77 K, derived from reflectance at 0.83 um, liquid-nitrogen temperature)."], "ground_state": {"method": "r²SCAN+rVV10", "program": "our DFT code", "energy_above_hull_meV_per_atom": 0, "band_gap_eV": 1.13, "band_gap_with_spin_orbit_eV": 1.08, "magnetic_order": "none"}, "notes_on_the_results": {"notes": ["The expansion changes the volume by +0.46% at 0 K and +1.03% at 300 K, by which temperature it has changed a by +0.21% and c by +0.61%.", "That would move the gap by +10 meV at 0 K and +28 meV at 300 K, with a slope of +0.078 meV/K.", "With that expansion the gap's shifts at 0 and 300 K would be −23 and −36 meV, with a slope of −0.089 meV/K. Those totals are too unsure to be among the values, and the shifts at a fixed lattice aren't those of a real crystal.", "Halving that mesh moves the shifts at 0 and 300 K by 1 and 1 meV, and the slope by 0.01 meV/K.", "In VASP's runs for the vibrations, the gap between the wave vectors of the ground state's edges is 1.17 eV before any shift.", "The modes that slide and bend the layers are therefore rough, and so is the slope, which they feed."]}, "run_times": {"this_property": ["Our DFT code, r²SCAN single point (6 atoms, 243 k-points): 3 s on 4 vCPUs (AMD EPYC).", "Our DFT code, r²SCAN DFPT permittivity and Born charges with their ground state (6 atoms, 243 k-points, 400-point k-mesh for the field's response in a reduced basis): 63 s on 4 vCPUs (AMD EPYC).", "The learned potential PET-OMAD, relaxation, and quasi-harmonic phonons in supercells (6-atom unit cell): 72 s on 4 vCPUs (AMD EPYC).", "Our DFT code, r²SCAN+rVV10 single point, 4 runs (6 atoms, 432 k-points): 4 to 8 s each on 4 vCPUs (AMD EPYC), summing to 20 s.", "Our DFT code, r²SCAN+rVV10 single point with band energies, 5 runs (6 atoms, 98 k-points): from 4 s to 7 s (both of those: bands at 47 k-points) on 4 vCPUs (AMD EPYC), summing to 27 s."]}}